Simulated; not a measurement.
{"formula": "Sr2Ag3RuO6", "space_group": "C2/m", "property": "band gap", "method": {"name": "HSE06, without phonons or spin–orbit coupling", "program": "dft", "known_error": "In our one test on a magnet of a 4d or 5d metal HSE06's gap was about 2 eV wider than the measured one, and in 44 magnetic insulators of 3d metals it missed by 0.7 eV on average."}, "notes": ["Whether the gap is direct is judged in the zone of the magnetic cell, which is twice as large as the crystal's primitive cell and folds its bands.", "The remaining notes are on the crystal's structure and ground state.", "r²SCAN can choose the wrong magnetic order, or give one to a crystal that really has none."], "caution": "The crystal's structure or ground state is in some doubt; see the notes after the results.", "structure": {"cell": {"a": 6.035, "b": 10.613, "c": 6.568, "beta": 108.94}, "sites": [["Ag", "2a", 0, 0, 0], ["Ag", "4g", 0, 0.3655, 0], ["Sr", "4h", 0, 0.1672, 0.5], ["Ru", "2d", 0, 0.5, 0.5], ["O", "4i", 0.1653, 0, 0.3272], ["O", "8j", 0.0733, 0.3646, 0.3275]], "relaxed_in": "r²SCAN", "starting_structure": "a calculated one from the Alexandria database"}, "values": {"band_gap_eV": 1.96, "gap_type": "direct", "least_direct_gap_eV": 1.96}, "ground_state": {"method": "r²SCAN", "program": "dft", "energy_above_hull_meV_per_atom": 38, "band_gap_eV": 0.85, "magnetic_order": "antiferromagnetic"}, "notes_on_the_results": {"notes": ["The remaining notes are on the crystal's structure and ground state.", "The ground state leaves out spin–orbit coupling, which is strong on Ru, and can change or remove the moments, and with them the order and any gap."]}, "run_times": {"this_property": ["HSE06 single point with band energies (24 atoms, 24 k-points, bands at 4 k-points, spin-polarised): 86 s on 16 vCPUs (AMD EPYC)."]}}